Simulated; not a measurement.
{"formula": "CsHgBr3", "space_group": "P3_121", "property": "orbital make-up of the electronic states", "method": {"name": "r²SCAN+rVV10, with Löwdin's projections of the states", "program": "our DFT code", "known_error": "In our tests on 61 crystals, our DFT code and VASP agreed within 0.05 eV on a centre and 1 point on a share nine times in ten, but another choice of orbitals often changes a share by 10 to 60% of itself, and typically moves a centre by 0.1 eV, or by 0.3 for an early metal's d and 0.7 for a metal's p."}, "notes": ["Our DFT code projects the states on free atoms' orbitals, made orthogonal by Löwdin's method, and our own script averages over energy, so counts and shares are approximate.", "A shell's centre is the mean energy of the middle 80% of its filled states, over all its element's atoms, and its marks are the means around their 10% and 90% points. Its count includes its share of the bonds, so a formally empty shell has one too.", "Energies are from the valence-band top, and states are counted down to −17 eV. A shell may have gaps between its marks, so its centre is a mean and needn't be a level. Weight in a distant band can pull a mark far out, and the centre too.", "The shares of the highest filled and the lowest empty state are means over any states that are degenerate with them. Those within 0.3 eV can differ, since a flatter band nearby can outweigh that state.", "The empty d shell of Cs isn't projected on, so the other atoms' shares take in part of that weight.", "These states are calculated without spin–orbit coupling, which would split Br 4p, Cs 5p and Hg 5d.", "The remaining notes are on the crystal's structure and ground state.", "The gap of a halide in r²SCAN+rVV10 is typically 25 to 35% too narrow, by our tests."], "caution": "Some of these results are doubtful; see the notes after them.", "structure": {"cell": {"a": 8, "c": 9.722}, "sites": [["Cs", "3a", 0.3018, 0, "1/3"], ["Hg", "3b", 0.3299, 0, "5/6"], ["Br", "3a", 0.7902, 0, "1/3"], ["Br", "6c", 0.2429, 0.7341, 0.0092]], "relaxed_in": "r²SCAN+rVV10", "starting_structure": "a calculated one from the Materials Cloud three-dimensional crystals database, as copied in the data set Massive Atomic Diversity"}, "values": {"filled_shells": {"Cs 5p": {"electrons_per_atom": 6.0, "centre_eV": -6.94, "lower_mark_eV": -7.0, "upper_mark_eV": -6.9}, "Hg 5d": {"electrons_per_atom": 9.9, "centre_eV": -5.84, "lower_mark_eV": -6.4, "upper_mark_eV": -4.6}, "Br 4p": {"electrons_per_atom": 5.6, "centre_eV": -1.46, "lower_mark_eV": -3.9, "upper_mark_eV": -0.6}}, "shares_within_0.3_eV_of_the_valence_band_top_percent": {"Br 4p": 84, "Hg 5d": 12, "the rest": 4}, "shares_within_0.3_eV_of_the_conduction_band_bottom_percent": {"Br 4p": 45, "Hg 5d": 5, "the rest": 49}, "shares_of_the_highest_filled_state_percent": {"Br 4p": 83, "Hg 5d": 14, "the rest": 3}, "shares_of_the_lowest_empty_state_percent": {"Br 4p": 47, "Hg 5d": 6, "the rest": 47}}, "ground_state": {"method": "r²SCAN+rVV10", "program": "our DFT code", "energy_above_hull_meV_per_atom": 0, "magnetic_order": "none"}, "notes_on_the_results": {"notes": ["The highest energy at which Cs 5p holds most of the states is −6.86 eV, and the next band begins 0.35 eV above that.", "The rest of the states lies in shells that aren't named, such as most elements' outer s, or in no orbital, as between the atoms. At the conduction-band bottom it is so large that the named shells are a poor description. Most metals' empty p shells aren't projected on, so their neighbours' counts and shares take in part of that weight."]}, "run_times": {"this_property": ["Our DFT code, r²SCAN+rVV10 single point with density of states (15 atoms, 48 k-points, 384-point k-mesh for the density of states): 40 s on 16 vCPUs (AMD EPYC)."]}}